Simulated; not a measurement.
{"formula": "ZrZnIn", "space_group": "P6_3/mmc", "property": "electric field gradients and quadrupole couplings", "method": {"name": "r²SCAN", "program": "dft", "known_error": "In our tests on 74 crystals, 83 quadrupole couplings of various elements lay typically 10% from the measured ones, and within 25% four times in five, though small ones can be far off."}, "notes": ["The gradients are for atoms at rest. Vzz is the tensor's principal value of largest size. A coupling is the size of eQVzz/h, for the isotope's tabulated quadrupole moment Q (Stone, IAEA, INDC(NDS)-0833, 2021).", "Spin–orbit coupling is left out, which can move the gradients at and beside In. In our tests it moved some heavy elements' by next to nothing, and Bi's in Bi₂Se₃ by over half."], "caution": "Some of these results are doubtful; see the notes after them.", "values": {"sites": {"Zr": {"Vzz_1e21_V_per_m2": -12.2, "asymmetry": 0.0, "isotope": "91Zr", "quadrupole_coupling_size_MHz": 52.1, "highest_NQR_line_MHz": 15.6}, "Zn": {"Vzz_1e21_V_per_m2": 2.5, "asymmetry": 0.0, "isotope": "67Zn", "quadrupole_coupling_size_MHz": 7.38, "highest_NQR_line_MHz": 2.21}, "In": {"Vzz_1e21_V_per_m2": 7.19, "asymmetry": 0.0, "Vzz_axis": "along c", "isotope": "115In", "quadrupole_coupling_size_MHz": 134, "highest_NQR_line_MHz": 22.4}}}, "structure": {"cell": {"a": 4.546, "c": 6.514}, "sites": [["Zr", "2a", 0, 0, 0], ["Zn", "2c", "1/3", "2/3", 0.25], ["In", "2d", "1/3", "2/3", 0.75]], "relaxed_in": "r²SCAN", "starting_structure": "a calculated one from the Alexandria database"}, "ground_state": {"method": "r²SCAN", "program": "dft", "energy_above_hull_meV_per_atom": 29, "magnetic_order": "none"}, "notes_on_the_results": {"notes": ["By Löwdin's projections, In's p orbital along the axis of Vzz holds 0.97 electrons, and the two across it 1.02 each on average. These counts move charge from anions to cations, so they compare only between sites with like neighbours, and to about 0.03 electron. In our tests an imbalance of under 0.2 electron followed the gradient poorly.", "At Zr and Zn, a coarser mesh of k-points may change the gradient by up to a quarter, or by 0.04 × 10²¹ V/m² where it is small.", "The remaining notes are on the crystal's structure and ground state.", "Another structure of this formula, one from OQMD in space group Cmmm, lies 6 meV per atom below the crystal."]}, "run_times": {"this_property": ["r²SCAN single point with electric field gradients (6 atoms, 4,212 k-points): 5 s on 16 vCPUs (AMD EPYC).", "r²SCAN single point with electric field gradients (6 atoms, 1,960 k-points): 11 s on 4 vCPUs (AMD EPYC).", "r²SCAN single point (6 atoms, 968 k-points): 8 s on 4 vCPUs (AMD EPYC).", "Together these used 2.6 vCPU-minutes."]}}